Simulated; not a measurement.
{"formula": "Sc5O5N", "space_group": "C2/m", "property": "Bader charges", "method": {"name": "r²SCAN, with Bader's analysis of the density", "program": "our DFT code", "known_error": "In our tests on over 100 crystals, our DFT code's and VASP's mean charges of an element differed by 0.01 e in the median, and by about 0.3 e at most, in perchlorates, where our DFT code's match a calculation with all the electrons."}, "notes": ["Sites are numbered by element in the order of the structure's list, and are given only where an element's atoms differ by 0.05 e or more.", "A Bader charge is not an oxidation state: in a salt it's usually smaller, and in an alloy it also counts how the atoms share the space.", "Our own script averages the atoms' charges, and gives any maximum of the density on a bond between two like atoms of a non-metal or metalloid to those atoms.", "Electrons between the atoms, as in an electride, count as an atom's unless the density has a maximum there."], "values": {"mean_charges_e": {"Sc": 1.86, "O": -1.46, "N": -1.99}, "charges_of_unlike_sites_e": {"Sc1": 1.8, "Sc2": 1.85, "Sc3": 1.89, "O1": -1.42, "O2": -1.46, "O3": -1.47}, "mean_basin_volumes_Å3": {"Sc": 8.9, "O": 13.9, "N": 13.7}}, "structure": {"cell": {"a": 9.942, "b": 4.349, "c": 6.236, "beta": 108.57}, "sites": [["Sc", "2a", 0, 0, 0], ["Sc", "4i", 0.3363, 0, 0.6651], ["Sc", "4i", 0.3462, 0, 0.1786], ["O", "2d", 0, 0.5, 0.5], ["O", "4i", 0.1769, 0, 0.8512], ["O", "4i", 0.1779, 0, 0.3269], ["N", "2b", 0, 0.5, 0]], "relaxed_in": "r²SCAN", "starting_structure": "a calculated one from the Alexandria database"}, "ground_state": {"method": "r²SCAN", "program": "our DFT code", "energy_above_hull_meV_per_atom": 47, "magnetic_order": "none"}, "run_times": {"this_property": ["Our DFT code, r²SCAN single point with Bader charges (11 atoms, 784 k-points): 15 s on 16 vCPUs (AMD EPYC)."]}}